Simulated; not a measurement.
{"title": "Infrared bands before and after a step. First ligand exchange, on hydroxylated monoclinic ZrO₂(001), with 7.5 bridging OH per nm²: SiMe₃(NMe₂) binds at O–H and loses NMe₂ as HNMe₂", "sort": "first ligand exchange", "process": "Steps of this sort occur in an inhibitor's adsorption for area-selective deposition. These molecules and this surface are one of many combinations that were calculated for comparison, and need not be a working process.", "equation": "O–H* + SiMe₃(NMe₂) → O–SiMe₃* + HNMe₂", "notation": "A star marks what is bound to the surface. Me is methyl and NMe₂ is dimethylamido.", "surface": "hydroxylated monoclinic ZrO₂(001), with 7.5 bridging OH per nm²", "molecules": ["SiMe₃(NMe₂), (dimethylamino)trimethylsilane (DMATMS)", "HNMe₂, dimethylamine"], "series": [{"series": "on several surfaces: SiMe₃(NMe₂) binds at X–H and loses NMe₂ as HNMe₂", "what_changes": "the surface", "here": "hydroxylated monoclinic ZrO₂(001), with 7.5 bridging OH per nm²"}], "method": {"structures": "The slab was cut from the bulk crystal, with 4 trilayers, of which the lowest is held. Water was split on it, at places that were sought with the learned potential PET-MAD and ranked in r²SCAN+rVV10. Its back has the same ending, which is held too. The cell has r²SCAN+rVV10's own lattice constants. A learned potential (or in a few steps a rule) proposed the step's product, and r²SCAN+rVV10 in our DFT code relaxed it and the surface before the step. Lower forms may exist. The periodic cell is 10.26 by 10.46 Å at 90°, with about 10 Å of vacuum along z. For this record each method relaxed all but the 36 held atoms again, in that same cell, by our quasi-Newton optimiser on VASP's forces, to 0.015 eV/Å unless a doubt says otherwise.", "dft": "Plane-wave PAW DFT in VASP 6.6.1, with a cutoff of 520 eV, the Γ point alone, Gaussian smearing of 0.01 eV, a dipole correction, and no spin unless a note says so. A value is r²SCAN+rVV10's unless it names another method.", "vibrations": "Each method's force constants are from central differences of its forces, at ±0.03 Å, or ±0.015 Å for an H on C, N, O, F or another H. Only the atoms whose positions are listed move: the added and the reacting groups, some other groups whose bond to H the step stretches, shortens or turns, and some of the atoms that hold them. The others are held in place, and atoms that a translation of the slab relates share their constants.", "bands": "A band gathers nearby modes with one assignment, and gives their summed intensity and their mean wavenumber, weighted by the intensities of r²SCAN+rVV10's modes. Another method's modes, and those with every moving H replaced by D, are matched by overlap, and left out where that is poor. Modes under 300 cm⁻¹ aren't given, nor the slab's own, nor most that are dark because like groups move out of phase. A band's coupling is the kinetic energy that the held neighbours would have as free masses, as a share of its own. It's stated from 4%, where the band is less sure, and the band is left out from 8%, or from 30% for a ligand's own motion. Some that are given still lie among the slab's own phonons, and would mix with them.", "assignments": "Our code makes the assignments, by each bond's share of the potential energy and the bends' kinetic energies. Shares are rough for bends, and for bonds in a ring or a bridge, so a name with a share under half is unsure too. “On” lists a group's bonded neighbours, and a dash says nothing of a bond's order. Symmetric and antisymmetric compare a bridge's bonds to like atoms, and otherwise the like bonds of the atom that is named first. A skeletal bend changes the directions of the named atom's bonds to heavy atoms. Its share is scaled down above 1100 cm⁻¹, where such motion is mostly recoil. A group is called hydrogen-bonded if its H points towards a C, N, O or F within 2.2 Å, and weakly so within 2.6 Å. Those limits are 2.3 and 2.9 Å for a heavier chalcogen or halogen, and 1.8 and 2.05 Å for a hydride. A force constant is the Cartesian one between the bond's two atoms, along the bond, and not a valence one.", "intensities": "An intensity is the usual double-harmonic one, per mole of cells, for only the named directions of the field. The normal one is from the slope of the whole cell's dipole, so it includes the slab's screening, and is that for a field in the vacuum. That slope is found from the forces in fields of ±0.1 V/Å in PBEsol, and otherwise from the displacements. The in-plane one sums both directions, from PBEsol's Born charges by perturbation theory, with no dipole correction. These are rough on so few k-points, and what their sum misses zero by is taken off the slab's own heavy atoms.", "anharmonicity": "“With anharmonicity” is an estimate for stretches of H, which takes each bond as a Morse oscillator whose exponent is from DFT's forces at ±0.06 Å, with one exponent for all of a carbon's H. It's rough for hydrogen-bonded groups."}, "known_errors": ["Against 27 measured bands of groups on oxides and nitrides, mostly as powders or films, r²SCAN+rVV10's wavenumbers (with anharmonicity for stretches of H, and otherwise harmonic) are a median 1.5% off, or 27 cm⁻¹, with 11 too high. 25 are within 6%, and the worst is 9% off. Of 24 differences of 20 cm⁻¹ or more between like bands, 19 have the right sign, and their median error is 60%. 2 more measured bands couldn't be matched with a calculated one. 1 hadn't finished, and couldn't turn the verdict. That missed our marks, which were a median of 2.5%, nine in ten within 6%, four signs in five, and differences to 50%.", "Intensities weren't checked on surfaces. In 21 measured bands of 8 small gases, r²SCAN+rVV10's are a median 18% off, and lie between 0.7 and 1.6 times the measured ones, which are themselves unsure by 10 to 20%.", "The former's intensities of over 10 km/mol changed by a median of under 1% (at most 87%).", "The former's intensities of over 10 km/mol changed by a median 3% (at most 25%).", "Wavenumbers are unscaled, and are for this one structure at rest, with its periodic images moving in phase. Overtones, Fermi resonances, line widths, temperature, other conformers and sites, and coupling to groups that are held are all left out."], "before_the_step": {"moving_atoms": "H₄O₄", "modes_given": "12 of 24", "bands": [{"assignment": "O–H stretch of OH on two Zr", "at": "O114", "modes": 1, "harmonic_per_cm": {"r²SCAN+rVV10": 3812, "rev-vdW-DF2": 3687, "PBEsol": 3699}, "with_anharmonicity_per_cm": 3626, "harmonic_with_D_per_cm": 2774, "bond_Å": {"r²SCAN+rVV10": 0.961, "rev-vdW-DF2": 0.972, "PBEsol": 0.972}, "force_constant_eV_per_Å2": 49.5}, {"assignment": "O–H stretch of hydrogen-bonded OH on two Zr", "at": "O102 O103 O104", "modes": 3, "harmonic_per_cm": {"r²SCAN+rVV10": 3542, "rev-vdW-DF2": 3395, "PBEsol": 3313}, "with_anharmonicity_per_cm": 3328, "harmonic_with_D_per_cm": 2578, "bond_Å": {"r²SCAN+rVV10": 0.976, "rev-vdW-DF2": 0.988, "PBEsol": 0.994}, "force_constant_eV_per_Å2": 42.8, "hydrogen_bond": "2.06 Å from H to O"}, {"assignment": "bend of OH on two Zr", "at": "O102 O103 O104", "modes": 3, "harmonic_per_cm": {"r²SCAN+rVV10": 1033, "rev-vdW-DF2": 1013, "PBEsol": 1041}, "range_per_cm": [1032, 1036], "harmonic_with_D_per_cm": 749}, {"assignment": "bend of OH on two Zr", "at": "O114", "modes": 1, "harmonic_per_cm": {"r²SCAN+rVV10": 694, "rev-vdW-DF2": 672, "PBEsol": 650}, "harmonic_with_D_per_cm": 532}, {"assignment": "bend of OH on two Zr", "at": "O102 O103 O104", "coupling_percent": 7, "modes": 3, "harmonic_per_cm": {"r²SCAN+rVV10": 577, "rev-vdW-DF2": 562, "PBEsol": 602}, "range_per_cm": [570, 586]}, {"assignment": "bend of OH on two Zr", "at": "O114", "share_percent": 58, "mixed_with": "symmetric Zr–O stretch of OH on two Zr (23%); antisymmetric Zr–O stretch of OH on two Zr (16%)", "coupling_percent": 8, "modes": 1, "harmonic_per_cm": {"r²SCAN+rVV10": 501, "rev-vdW-DF2": 490, "PBEsol": 481}}], "strongest_left_out_for_their_coupling": ["antisymmetric Zr–O stretch of OH on two Zr", "Zr–O stretch of OH on two Zr"], "positions_Å": "O102 5.64 4.43 15.18; O103 0.51 4.43 15.18; O104 0.51 -0.80 15.18; H110 1.13 5.00 15.68; H111 6.25 5.00 15.68; H112 1.13 -0.23 15.68; O114 2.95 3.90 15.84; H117 3.49 3.25 16.30"}, "after_the_step": {"moving_atoms": "Zr₂SiC₃H₁₂O₄", "modes_given": "37 of 66", "bands": [{"assignment": "O–H stretch of hydrogen-bonded OH on two Zr", "at": "O102 O103", "modes": 2, "harmonic_per_cm": {"r²SCAN+rVV10": 3434, "rev-vdW-DF2": 3260, "PBEsol": 3186}, "range_per_cm": [3420, 3451], "with_anharmonicity_per_cm": 3198, "harmonic_with_D_per_cm": 2500, "bond_Å": {"r²SCAN+rVV10": 0.981, "rev-vdW-DF2": 0.994, "PBEsol": 1.0}, "force_constant_eV_per_Å2": 40.6, "hydrogen_bond": "1.94 Å from H to O"}, {"assignment": "O–H stretch of hydrogen-bonded OH on two Zr", "at": "O104", "modes": 1, "harmonic_per_cm": {"r²SCAN+rVV10": 3373, "rev-vdW-DF2": 3192, "PBEsol": 3060}, "with_anharmonicity_per_cm": 3125, "harmonic_with_D_per_cm": 2456, "bond_Å": {"r²SCAN+rVV10": 0.984, "rev-vdW-DF2": 0.998, "PBEsol": 1.007}, "force_constant_eV_per_Å2": 39.1, "hydrogen_bond": "1.86 Å from H to O"}, {"assignment": "antisymmetric C–H stretch of CH₃ on Si", "at": "C122 C126 C130", "modes": 6, "harmonic_per_cm": {"r²SCAN+rVV10": 3089, "rev-vdW-DF2": 3006, "PBEsol": 3032}, "range_per_cm": [3079, 3094], "by_field_per_cm": {"normal": 3086, "in_plane": 3091}, "with_anharmonicity_per_cm": 2962, "harmonic_with_D_per_cm": 2285, "normal_intensity_km_per_mol": {"r²SCAN+rVV10": 23, "rev-vdW-DF2": 21, "PBEsol": 12}, "in_plane_intensity_km_per_mol": {"PBEsol": 38}, "bond_Å": {"r²SCAN+rVV10": 1.095, "rev-vdW-DF2": 1.103, "PBEsol": 1.104}, "force_constant_eV_per_Å2": 29.9}, {"assignment": "symmetric C–H stretch of CH₃ on Si", "at": "C122 C126 C130", "modes": 3, "harmonic_per_cm": {"r²SCAN+rVV10": 3004, "rev-vdW-DF2": 2928, "PBEsol": 2942}, "range_per_cm": [3001, 3007], "with_anharmonicity_per_cm": 2876, "harmonic_with_D_per_cm": 2158, "normal_intensity_km_per_mol": {"r²SCAN+rVV10": 1.4, "rev-vdW-DF2": 1.5, "PBEsol": 1.2}, "in_plane_intensity_km_per_mol": {"PBEsol": 11}, "bond_Å": {"r²SCAN+rVV10": 1.095, "rev-vdW-DF2": 1.103, "PBEsol": 1.104}, "force_constant_eV_per_Å2": 29.9}, {"assignment": "antisymmetric deformation of CH₃ on Si", "at": "C122 C126 C130", "modes": 6, "harmonic_per_cm": {"r²SCAN+rVV10": 1454, "rev-vdW-DF2": 1414, "PBEsol": 1390}, "range_per_cm": [1432, 1464], "by_field_per_cm": {"normal": 1459, "in_plane": 1450}, "harmonic_with_D_per_cm": 1049, "normal_intensity_km_per_mol": {"r²SCAN+rVV10": 7.7, "rev-vdW-DF2": 6.9, "PBEsol": 8.3}, "in_plane_intensity_km_per_mol": {"PBEsol": 7.8}}, {"assignment": "umbrella of CH₃ on Si", "at": "C122 C126 C130", "modes": 3, "harmonic_per_cm": {"r²SCAN+rVV10": 1255, "rev-vdW-DF2": 1227, "PBEsol": 1198}, "range_per_cm": [1250, 1264], "by_field_per_cm": {"normal": 1264, "in_plane": 1253}, "harmonic_with_D_per_cm": 1001, "normal_intensity_km_per_mol": {"r²SCAN+rVV10": 18, "rev-vdW-DF2": 16, "PBEsol": 19}, "in_plane_intensity_km_per_mol": {"PBEsol": 110}}, {"assignment": "bend of OH on two Zr", "at": "O102 O103 O104", "modes": 3, "harmonic_per_cm": {"r²SCAN+rVV10": 1087, "rev-vdW-DF2": 1077, "PBEsol": 1099}, "range_per_cm": [1067, 1113], "harmonic_with_D_per_cm": 787}, {"assignment": "Si–O stretch of O on Si and two Zr", "at": "O114", "share_percent": 59, "mixed_with": "skeletal bend at Si on three C and O (20%)", "modes": 1, "harmonic_per_cm": {"r²SCAN+rVV10": 892, "rev-vdW-DF2": 858, "PBEsol": 856}, "harmonic_with_D_per_cm": 877, "bond_Å": {"r²SCAN+rVV10": 1.662, "rev-vdW-DF2": 1.681, "PBEsol": 1.68}, "force_constant_eV_per_Å2": 20.3}, {"assignment": "rock of CH₃ on Si", "at": "C122 C126 C130", "share_percent": 69, "modes": 3, "harmonic_per_cm": {"r²SCAN+rVV10": 853, "rev-vdW-DF2": 833, "PBEsol": 823}, "range_per_cm": [828, 859], "by_field_per_cm": {"normal": 844, "in_plane": 854}, "harmonic_with_D_per_cm": 729, "normal_intensity_km_per_mol": {"r²SCAN+rVV10": 12, "rev-vdW-DF2": 27, "PBEsol": 14}, "in_plane_intensity_km_per_mol": {"PBEsol": 310}}, {"assignment": "rock of CH₃ on Si", "at": "C122 C126 C130", "share_percent": 64, "mixed_with": "antisymmetric Si–C stretch of CH₃ on Si (22%)", "modes": 2, "harmonic_per_cm": {"r²SCAN+rVV10": 763, "rev-vdW-DF2": 744, "PBEsol": 737}, "range_per_cm": [750, 767], "harmonic_with_D_per_cm": 621}, {"assignment": "antisymmetric Si–C stretch of CH₃ on Si", "at": "C126 C130", "share_percent": 59, "mixed_with": "rock of CH₃ on Si (37%)", "modes": 1, "harmonic_per_cm": {"r²SCAN+rVV10": 690, "rev-vdW-DF2": 668, "PBEsol": 663}, "harmonic_with_D_per_cm": 573, "normal_intensity_km_per_mol": {"r²SCAN+rVV10": 0.0, "rev-vdW-DF2": 0.6, "PBEsol": 0.4}, "bond_Å": {"r²SCAN+rVV10": 1.867, "rev-vdW-DF2": 1.878, "PBEsol": 1.871}, "force_constant_eV_per_Å2": 14.8}, {"assignment": "rock of CH₃ on Si", "at": "C122 C126 C130", "share_percent": 47, "mixed_with": "antisymmetric Si–C stretch of CH₃ on Si (29%); bend of OH on two Zr (21%)", "modes": 2, "harmonic_per_cm": {"r²SCAN+rVV10": 680, "rev-vdW-DF2": 682, "PBEsol": 697}, "harmonic_with_D_per_cm": 531}, {"assignment": "bend of OH on two Zr", "at": "O102 O103 O104", "share_percent": 74, "mixed_with": "rock of CH₃ on Si (15%)", "coupling_percent": 5, "modes": 3, "harmonic_per_cm": {"r²SCAN+rVV10": 634, "rev-vdW-DF2": 637, "PBEsol": 681}, "range_per_cm": [614, 676], "by_field_per_cm": {"normal": 642, "in_plane": 634}, "harmonic_with_D_per_cm": 502}, {"assignment": "symmetric Si–C stretch of CH₃ on Si", "at": "C122 C126 C130", "modes": 1, "harmonic_per_cm": {"r²SCAN+rVV10": 621, "rev-vdW-DF2": 602, "PBEsol": 609}, "harmonic_with_D_per_cm": 548, "normal_intensity_km_per_mol": {"r²SCAN+rVV10": 0.5, "rev-vdW-DF2": 0.4, "PBEsol": 0.4}, "in_plane_intensity_km_per_mol": {"PBEsol": 1.4}, "bond_Å": {"r²SCAN+rVV10": 1.869, "rev-vdW-DF2": 1.88, "PBEsol": 1.872}, "force_constant_eV_per_Å2": 14.6}], "strongest_left_out_for_their_coupling": ["antisymmetric Zr–O stretch of OH on two Zr", "Zr–O stretch of OH on two Zr", "symmetric Zr–O stretch of OH on two Zr", "skeletal bend at Si on three C and O"], "positions_Å": "Zr94 1.72 2.78 14.36; Zr97 3.81 5.44 14.60; O102 5.68 4.47 15.11; O103 0.52 4.44 15.18; O104 0.51 -0.80 15.17; H110 1.16 5.09 15.55; H111 6.30 5.09 15.56; H112 1.14 -0.16 15.57; O114 3.03 3.82 15.80; Si121 3.33 3.51 17.41; C122 4.49 2.07 17.65; H123 5.35 2.10 16.98; H124 4.89 2.08 18.67; H125 3.97 1.11 17.52; C126 4.12 5.05 18.12; H127 4.26 4.94 19.21; H128 3.49 5.93 17.96; H129 5.11 5.24 17.70; C130 1.71 3.18 18.26; H131 1.02 4.03 18.16; H132 1.85 2.99 19.33; H133 1.22 2.30 17.83"}, "difference_spectrum": {"about": "r²SCAN+rVV10's harmonic spectrum of the moving groups alone, after the step less before, for a field along the normal, with Gaussian lines 20 cm⁻¹ wide at half height. These are its largest peaks above 960 cm⁻¹ that come from the bands given, each as the km/mol of one line of the same height. A band that only shifts makes a loss beside a gain, though one of the two can be too low or too weak to be listed. Gases aren't included. Nor are any groups that were held, whose intensities can change by as much or more, as an adsorbate screens or turns them.", "peaks": [{"per_cm": 3812, "mostly": "O–H stretch of OH on two Zr"}, {"per_cm": 3542, "mostly": "O–H stretch of hydrogen-bonded OH on two Zr"}, {"per_cm": 3420, "mostly": "O–H stretch of hydrogen-bonded OH on two Zr"}, {"per_cm": 3373, "mostly": "O–H stretch of hydrogen-bonded OH on two Zr"}, {"per_cm": 3086, "gain": 19, "mostly": "antisymmetric C–H stretch of CH₃ on Si"}, {"per_cm": 3006, "gain": 1.3, "mostly": "symmetric C–H stretch of CH₃ on Si"}, {"per_cm": 1464, "gain": 6.2, "mostly": "antisymmetric deformation of CH₃ on Si"}, {"per_cm": 1264, "gain": 18, "mostly": "umbrella of CH₃ on Si"}, {"per_cm": 1081, "mostly": "bend of OH on two Zr"}, {"per_cm": 1033, "mostly": "bend of OH on two Zr"}], "held_groups": "By PBEsol's forces in fields of ±0.1 V/Å, and with each bond as a local mode, the held bonds' stretches' summed normal intensity goes from 30 to 19 km/mol for 4 O–H."}, "run_times": ["r²SCAN+rVV10 relaxation in VASP, after a rough warm-up in PBEsol, 2 runs (120 to 132 atoms): 858 to 867 s each on 32 vCPUs (AMD EPYC).", "r²SCAN+rVV10 force constants and dipole derivatives by finite differences in VASP, after a rough warm-up in PBEsol, 8 runs (120 to 132 atoms): 2,953 to 14,067 s each on 32 vCPUs (AMD EPYC, Intel Xeon).", "rev-vdW-DF2 relaxation in VASP, after a rough warm-up in PBEsol, 2 runs (120 to 132 atoms): 1,320 to 1,551 s each on 16 vCPUs (AMD EPYC).", "rev-vdW-DF2 force constants and dipole derivatives by finite differences in VASP, after a rough warm-up in PBEsol, 5 runs (120 to 132 atoms): 2,605 to 11,849 s each on 16 vCPUs (AMD EPYC, Intel Xeon).", "PBEsol relaxation in VASP, after a rough warm-up in PBEsol, 2 runs (120 to 132 atoms): 1,487 to 2,150 s each on 16 vCPUs (AMD EPYC).", "PBEsol force constants and dipole derivatives by finite differences in VASP, after a rough warm-up in PBEsol, 5 runs (120 to 132 atoms): 1,604 to 7,009 s each on 16 vCPUs (AMD EPYC, Intel Xeon).", "PBEsol Born charges by perturbation theory in VASP, after a rough warm-up in PBEsol, 2 runs (120 to 132 atoms): 3,333 to 9,451 s each on 16 vCPUs (AMD EPYC, Intel Xeon).", "PBEsol forces in two fields along the normal in VASP, after a rough warm-up in PBEsol, 2 runs (120 to 132 atoms): 595 to 898 s each on 16 vCPUs (AMD EPYC)."]}